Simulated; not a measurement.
{"formula": "Ba8Sr", "space_group": "Cmcm", "property": "electric field gradients and quadrupole couplings", "method": {"name": "r²SCAN", "program": "dft", "known_error": "In our tests on 74 crystals, none a known magnet or with a U, 83 quadrupole couplings lay typically 10% from the measured ones, but small ones can be far off, and in four salts with nearly degenerate d orbitals Fe's Mössbauer splittings were mostly 1.6 to 3 times too large."}, "notes": ["The gradients are for atoms at rest. Vzz is the tensor's principal value of largest size. A coupling is the size of eQVzz/h, for the isotope's tabulated quadrupole moment Q (Stone, IAEA, INDC(NDS)-0833, 2021). A site's number counts its element's sites in the structure's order.", "The gradients are those of the magnetic state, whose order, uneven filling of the orbitals or slight distortion can give a site a gradient or an asymmetry that the structure's symmetry forbids. Where it makes a site's atoms differ, the largest is given. An NQR line leaves out the hyperfine field of that order, which would split it."], "caution": "Some of these results are doubtful; see the notes after them.", "values": {"sites": {"Ba1": {"Vzz_1e21_V_per_m2": 2.81, "asymmetry": 0.04, "isotope": "137Ba", "quadrupole_coupling_size_MHz": 16.0, "highest_NQR_line_MHz": 8.03}, "Ba2": {"Vzz_1e21_V_per_m2": 2.65, "asymmetry": 0.03, "Vzz_axis": "along c", "isotope": "137Ba", "quadrupole_coupling_size_MHz": 15.1, "highest_NQR_line_MHz": 7.57}, "Ba3": {"Vzz_1e21_V_per_m2": 2.93, "asymmetry": 0.03, "isotope": "137Ba", "quadrupole_coupling_size_MHz": 16.7, "highest_NQR_line_MHz": 8.36}, "Sr": {"Vzz_1e21_V_per_m2": 2.1, "asymmetry": 0.04, "isotope": "87Sr", "quadrupole_coupling_size_MHz": 15.5, "highest_NQR_line_MHz": 2.58}}}, "structure": {"cell": {"a": 13.741, "b": 7.932, "c": 21.743}, "sites": [["Ba", "8f", 0, 0.1644, 0.0842], ["Ba", "8g", 0.1668, 0.3332, 0.25], ["Ba", "16h", 0.1654, 0.3319, 0.5837], ["Sr", "4c", 0, 0.8328, 0.25]], "relaxed_in": "r²SCAN", "starting_structure": "a calculated one from the Alexandria database"}, "ground_state": {"method": "r²SCAN", "program": "dft", "energy_above_hull_meV_per_atom": 0, "magnetic_order": "ferromagnetic", "kind_of_order_is_decided_in_this_method": false}, "notes_on_the_results": {"notes": ["At Ba1, a coarser mesh of k-points changes the gradient by 5%.", "At Ba2, a coarser mesh of k-points changes the gradient by 6%.", "At Ba3, a coarser mesh of k-points changes the gradient by 6%.", "At Sr, a coarser mesh of k-points may change the gradient by up to a quarter, or by 0.04 × 10²¹ V/m² where it is small.", "The remaining notes are on the crystal's structure and ground state.", "The crystal's relaxation began in space group I4/mmm with 9 atoms in the primitive cell, and didn't keep that symmetry.", "The magnetic order is undecided, since a rougher run with opposed spins, which are slight within the atomic spheres, ended near or below parallel spins and wasn't followed up. DFT often gives a metal weak moments that the real one lacks, so this one's may not be real."]}, "run_times": {"this_property": ["r²SCAN single point with electric field gradients, with its SCF unconverged, 4 runs (36 atoms, spin-polarised): from 21 min (24 k-points) to 50 min (48 k-points) on 16 vCPUs (AMD EPYC), summing to 2.4 h.", "r²SCAN single point with electric field gradients, 2 runs (36 atoms, spin-polarised): 21 min (24 k-points) and 26 min (48 k-points) on 32 vCPUs (Intel Xeon).", "Together these used 63 vCPU-hours."]}}